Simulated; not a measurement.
{"formula": "Sr2YbNbO6", "space_group": "P2_1/c", "property": "the electronic and static permittivities, Born charges and optical vibrations at Γ", "method": {"name": "the dielectric response, starting from the crystal as relaxed in PBE0", "program": "our DFT code", "run_in": "PBE0", "as_run": ["Our DFT code calculated the response to a field and the vibrations at Γ by perturbation theory in PBE0, for the relaxed crystal, in its magnetic order. The force constants come from a coarser k-mesh than usual, on which soft polar vibrations come out too soft."], "by_quantity": ["birefringence: PBE0, of the electrons alone, at long wavelengths; in size", "refractive index: PBE0, of the electrons alone, at long wavelengths"], "in_general": "Perturbation theory gives the electronic permittivity and, except in most magnets, the Born charges. Where it can't take the ground state's functional, another stands in. Harmonic vibrations give the ions' part. Against measurements, r²SCAN's electronic permittivity was typically 5% off (HSE06's 2%), at worst 31% high or 66% low, and the top frequency 3%. Across 120 crystals, r²SCAN's static permittivity was typically 4% off below 20, and 21% above. Our DFT code gives the electrons' response and force constants. A repeat uses VASP. Our own scripts take slopes where runs give only forces or Berry phases, impose symmetry and sum rules, find the modes, and apply Gonze and Lee's formulas."}, "notes": ["Our DFT code calculated the response to a field and the vibrations at Γ by perturbation theory in PBE0, for the relaxed crystal, in its magnetic order. The force constants come from a coarser k-mesh than usual, on which soft polar vibrations come out too soft."], "values": {"electronic_permittivity": 4.03, "static_permittivity": 31.5, "refractive_index": 2.008, "birefringence": 0.008, "lowest_optical_vibration_at_Γ_in_cm⁻¹": 86, "highest_vibration_at_Γ_without_the_longitudinal_shift_in_cm⁻¹": 804, "highest_vibration_at_Γ_with_the_longitudinal_shift_in_cm⁻¹": 804}, "structure": {"cell": {"a": 5.774, "b": 5.833, "c": 10.001, "beta": 125.06}, "sites": [["Sr", "4e", 0.2573, 0.0338, 0.7497], ["Yb", "2a", 0, 0, 0], ["Nb", "2d", 0.5, 0, 0.5], ["O", "4e", 0.1875, 0.0224, 0.2641], ["O", "4e", 0.2664, 0.7009, 0.0385], ["O", "4e", 0.3444, 0.2268, 0.0428]], "relaxed_in": "PBE0", "starting_structure": "a measured one from the Crystallography Open Database"}, "notes_on_the_results": {"notes": ["Electronic permittivity ε∞, with the ions held: 4.03 along b, and from 4.01 to 4.05 in the plane of a and c, with a mean of 4.03. Well below the gap and above the vibrations, the mean gives a refractive index of 2.008, and the birefringence is 0.008.", "Born charges in e, as means over directions: Sr +2.49, Yb +4.44, Nb +6.80, O1 −2.71 (principal values −4.47, −1.93 and −1.72), O2 −2.70 (principal values −4.47, −1.86 and −1.77), O3 −2.70 (principal values −4.49, −1.85 and −1.78).", "Static permittivity, with the ions free and the cell held: 31.6 along b, and from 29.2 to 33.9 in the plane of a and c, with a mean of 31.5. Of the 27.5 that the ions add to the mean, 4.68 comes from the vibration at 176 cm⁻¹ (kinetic energy 53% O and 36% Yb), 3.69 from that at 168 cm⁻¹ (50% O, 30% Yb and 14% Nb) and 3.24 from that at 171 cm⁻¹ (52% Yb and 40% O). The lowest vibration that adds 0.1 or more is at 86 cm⁻¹ (42% Yb, 39% Sr and 13% O), and adds 0.20. The polar vibrations' mean frequency, weighted by what each adds and taken over inverse squares, is 161 cm⁻¹.", "Optical vibrations at Γ, without the longitudinal shift, run from 86 to 804 cm⁻¹, and number 57. The lowest one's kinetic energy is 42% Yb, 39% Sr and 13% O, and the highest one's 100% O. With the field that a long polar wave brings, the polar vibrations reach 718 cm⁻¹ at most, so the highest frequency is still the 804 of one that isn't polar."]}, "run_times": {"this_calculation": ["Our DFT code, PBE0 DFPT Γ-point phonons with their ground state (40 atoms, 9 k-points, spin-polarised): 4.3 h on 32 vCPUs (AMD EPYC).", "Our DFT code, PBE0 single point (40 atoms, 16 k-points, spin-polarised): 60 min on 16 vCPUs (AMD EPYC).", "Our DFT code, PBE0 DFPT permittivity and Born charges with their ground state (40 atoms, 16 k-points, spin-polarised): 67 min on 32 vCPUs (AMD EPYC).", "Together these used 191 vCPU-hours."]}}